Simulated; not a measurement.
{"formula": "RbBaGaTe3", "space_group": "Cmcm", "property": "relaxed structure and formation energy", "method": {"name": "r²SCAN+rVV10", "program": "dft"}, "notes": ["A learned potential took the relaxation's first steps, and DFT finished it. No distortion of lower symmetry was looked for, except any that an order of spins or orbitals brings, so the crystal may be unstable against one.", "The values with spin–orbit coupling rest on a further run, with no atom moved. All the others leave it out.", "The hull is built from a list of measured and predicted phases of these elements, in the same method. Most of those were relaxed by a learned potential and then loosely by DFT, which in a few left the potential's cell as it was.", "A label such as Te1 counts that element's sites, in the structure's order.", "The formation energy is relative to bcc Rb, bcc Ba, α-Ga and trigonal Te.", "Our list of phases has no other structure of this formula, so none was compared.", "Without spin–orbit coupling, a narrow gap in r²SCAN+rVV10 of a compound of Sb, Te, Hg or Tl can be too wide as well as too narrow."], "structure": {"cell": {"a": 4.609, "b": 15.544, "c": 13.369}, "sites": [["Rb", "4c", 0, 0.2659, 0.25], ["Ba", "4a", 0, 0, 0], ["Ga", "4c", 0, 0.5589, 0.25], ["Te", "4c", 0, 0.9509, 0.25], ["Te", "8f", 0, 0.352, 0.5868]], "relaxed_in": "r²SCAN+rVV10", "before_relaxation": {"source": "a calculated one from the Open Quantum Materials Database", "space_group": "Cmcm", "cell": {"a": 4.666, "b": 16.286, "c": 13.576}, "sites": [["Rb", "4c", 0, 0.2587, 0.25], ["Ba", "4a", 0, 0, 0], ["Ga", "4c", 0, 0.5521, 0.25], ["Te", "4c", 0, 0.9476, 0.25], ["Te", "8f", 0, 0.3602, 0.589]]}}, "values": {"formation_energy_eV_per_atom": -1.197, "energy_above_hull_meV_per_atom": 74, "cohesive_energy_eV_per_atom": 3.46, "band_gap_eV": 0.71, "gap_is_direct": true, "least_direct_gap_eV": 0.71, "density_g_per_cm3": 4.68, "volume_Å3_per_atom": 39.91, "magnetic_order": "none", "formation_energy_with_spin_orbit_eV_per_atom": -1.192, "band_gap_with_spin_orbit_eV": 0.65, "least_direct_gap_with_spin_orbit_eV": 0.65, "dimensions_of_bonding": 3, "is_polar": false, "nearest_neighbours_Å": {"Ga–Te": 2.58, "Ba–Te": 3.43, "Rb–Te": 3.66}, "neighbours": {"Rb": "6 Te (4 at 3.66 and 2 at 3.68 Å) [RbTe₆ trigonal prism]", "Ba": "6 Te (2 at 3.43 and 4 at 3.46 Å) [BaTe₆ octahedron, angles 80 to 100°]", "Ga": "4 Te (2 at 2.58 and 2 at 2.85 Å) [GaTe₄, with angles of 108 and 115°]", "Te1": "2 Ga at 2.85 Å (108° apart), 2 Ba at 3.43 Å and 2 Rb at 3.68 Å", "Te2": "1 Ga at 2.58 Å, 2 Ba at 3.46 Å and 2 Rb at 3.66 Å"}, "shortest_distances_of_other_pairs_Å": {"Rb–Ga": 3.96}, "lowest_mixture_of_other_formulas": [{"formula": "RbGaTe2", "space_group": "C2/c", "share_of_atoms": 0.667, "formation_energy_eV_per_atom": -0.849, "structure_is_from": "Alexandria"}, {"formula": "BaTe", "space_group": "Fm-3m", "share_of_atoms": 0.333, "formation_energy_eV_per_atom": -2.114, "structure_is_from": "the Materials Project"}], "energy_above_that_mixture_meV_per_atom": 74}, "notes_on_the_results": {"notes": ["Through its 6 Te, Ba shares edges with 2 Ba and 4 Ga, and corners with 2 Ba (Ba–Te–Ba 154°). Through its 4 Te, Ga shares edges with 4 Ba, and corners with 2 Ga (Ga–Te–Ga 108°). That count leaves out Rb.", "No moments survive from a start with parallel spins.", "The band gap is direct, at Γ."], "on_the_method": {"known_error": "On compounds with a large volume per atom in our tests, it missed measured formation enthalpies by 0.06 eV per atom and volumes by 1.7% on average. Its competing phases and elements may have used any of our builds. Put on one zero, their energies agreed within 0.13 meV per atom in nine of ten, but about one magnetic run in fifty ended in another state."}}, "run_times": {"relaxation_and_ground_state": ["The learned potential PET-MAD, first guess at the structure, which DFT may not use (12 atoms): 15 s on 4 vCPUs (AMD EPYC).", "r²SCAN+rVV10 single point, 2 runs (12 atoms, 24 k-points): 9 s and 22 s (spin-polarised) on 4 vCPUs (Intel Xeon).", "r²SCAN+rVV10 relaxation, 2 runs (12 atoms): 9 s (96 k-points, 2 steps) and 15 s (40 k-points, 8 steps) on 16 vCPUs (Intel Xeon).", "r²SCAN+rVV10 single point with band energies (12 atoms, 81 k-points, bands at 82 k-points): 27 s on 16 vCPUs (Intel Xeon).", "r²SCAN+rVV10 single point with band energies (12 atoms, 81 k-points, bands at 4 k-points): 19 s on 4 vCPUs (Intel Xeon).", "r²SCAN+rVV10+SOC single point with band energies (12 atoms, 24 k-points, bands at 8 k-points): 22 s on 16 vCPUs (Intel Xeon).", "Together these used 24 vCPU-minutes."]}}